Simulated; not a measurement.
{"material": "amorphous SiO₂/largely crystalline HfO₂ with an oxide layer of 75% Ge and 25% Y", "family": "dipole layers between amorphous silica and largely crystalline hafnia", "design": {"dopant": "Ge", "codopant": "Y", "share": 25}, "added_cations_1e14_per_cm2": {"Ge": 5.44, "Y": 1.81}, "method": "Learned potentials made this structure. NEP89 quenched the two films, and PET-MAD relaxed them, and then, with every mass set to 25 u, melted the middle of the stack at 5000 K, held it at 3200 K for 4.5 ps, cooled it to 1400 K in 9 ps and then to 100 K, and relaxed it. r²SCAN at 500 eV (PAW, Γ point, dipole correction) then relaxed it for up to 12 steps, towards 0.12 eV/Å. Atoms tagged 0 stayed where the potentials put them, and those tagged 2 moved as one body. The undoped stacks' and crystalline oxides' values were calculated beforehand in the DFT code, with the same PAW files. A threshold shift is the vacuum step of a blank, which is the same stack with a layer of HfO₂, less this stack's.", "check_against_measurements": "This method missed its check: for six elements, differences between mean shifts were 0.32 V off, where 0.25 was allowed and predicting no change gives 0.44. That supports a large change's direction, and not its size. The other quantities are unchecked. No measured shift was compared for Ge. Measured with Y alone, in other stacks: −0.14 V for 0.1 nm of its oxide, and −0.22 V for 0.7 nm (Zheng et al., IEEE Transactions on Electron Devices, 2022).", "limits": "There is no silicon channel, gate metal or fixed charge, and the layer was put at the interface by hand. The potentials have no explicit long-range electrostatics. PET-MAD's energies favour large dipoles more than r²SCAN's do, so it probably exaggerates differences between layers. The slab's free faces can set its gap. The melt's height is fixed by an assumed volume for each oxide, which the added thickness mostly repeats.", "note": "This is one small glass. Its step scatters from glass to glass by 0.6 to 1.2 V, depending on the layer, so only the mean of many is a prediction. A state's shares are as the DFT code divides it among the atoms, and another division would give other shares.", "zero_of_the_shifts": "The blank only adds HfO₂ to HfO₂, which should shift nothing, yet its vacuum step lies 0.26 ± 0.05 V from that of the stack with no layer, for an unknown cause. So the zero of these shifts is unsure by about that much, and those from the blank were mostly more negative than the measured ones. This layer's mean shift is negative from the blank and positive from the stack with no layer, so the calculation doesn't show which way it moves a threshold.", "threshold_shift_of_all_cells_V": {"mean": -0.084, "standard_error": 0.071, "cells": 126, "mean_from_the_stack_with_no_layer": 0.177}, "r2SCAN": {"vacuum_step_hafnia_less_silica_eV": -2.561, "slab_gap_eV": 3.933, "highest_filled_state_shares": {"O": 0.94, "Si": 0.02, "Hf": 0.01, "Ge": 0.01, "Y": 0.02}, "lowest_empty_state_shares": {"O": 0.49, "Si": 0.0, "Hf": 0.39, "Ge": 0.11, "Y": 0.01}, "threshold_shift_V": 0.737, "largest_force_left_eV_per_angstrom": 0.065, "dopants": {"Ge": {"effective_coordination_number": 4.1, "oxygen_bond_angstrom": 1.777, "share_of_its_oxygens_on_Si": 0.17, "share_of_its_oxygens_on_Hf": 0.7}, "Y": {"effective_coordination_number": 4.42, "oxygen_bond_angstrom": 2.19, "share_of_its_oxygens_on_Si": 0.33, "share_of_its_oxygens_on_Hf": 0.44}}, "Si_O_Si_bridges": 46, "oxygens_on_one_Si": 5, "O_O_bonds": 0}, "structure_from_the_learned_potentials": {"cell_angstrom": [10.5, 10.5, 29.0], "elements": "O Si O O O O O O Si Si O O O Si O O O Si O O Si O O O Si Si O Si Si Si Si O O O O O O Si Si O Si O Si O O O O O Si Si O O O Si O O O Si O O Si O Si O O Si Si O O O O O Hf O O O Hf O O O O O O O O O Hf O Hf O O O O O O O Hf O O O O O Hf O Hf O O O Hf O Hf Hf Hf O O O Hf O Hf Hf O O O Hf Hf O Hf O Hf O O Hf O O O Hf O Hf Hf Hf O Hf O O O Ge O Y O O O O O O O O O O Ge Ge O Ge O Ge Y O Ge", "tags": "11000011000111110101000110110001100010001001010111000100100101010110100021211122221122221212212211122111121222221212111121122122212211111212211111111111111111111111111", "positions_angstrom": [[0.149, 4.195, 11.918], [0.74, 1.148, 9.19], [7.84, 9.416, 5.603], [8.157, 5.403, 7.392], [1.144, 0.239, 5.85], [3.814, 4.537, 5.59], [5.801, 9.653, 11.631], [6.598, 1.157, 9.818], [5.002, 1.686, 6.125], [2.759, 5.348, 6.553], [5.724, 2.92, 5.38], [9.548, 3.959, 18.007], [4.394, 10.365, 9.518], [4.325, 9.541, 10.931], [5.461, 5.891, 9.876], [6.072, 7.15, 12.202], [7.448, 3.324, 8.901], [9.641, 5.355, 11.305], [1.737, 1.59, 7.972], [3.191, 10.131, 11.904], [8.158, 5.497, 5.765], [0.932, 2.723, 5.652], [3.029, 6.828, 5.972], [9.347, 5.069, 9.736], [9.851, 8.33, 11.59], [9.995, 9.21, 8.655], [9.836, 8.443, 10.003], [1.044, 3.016, 11.215], [6.322, 9.556, 6.169], [4.019, 7.942, 6.587], [8.679, 4.283, 8.443], [4.018, 7.932, 10.793], [10.315, 6.763, 11.777], [1.177, 5.092, 6.452], [6.14, 9.698, 7.787], [0.122, 8.522, 5.607], [3.726, 3.035, 12.981], [4.744, 5.787, 8.449], [5.435, 4.437, 5.834], [9.903, 0.354, 8.705], [4.88, 6.626, 11.229], [5.652, 0.36, 5.509], [0.051, 3.935, 6.23], [4.029, 5.415, 11.873], [9.838, 3.474, 7.624], [5.153, 3.288, 10.606], [8.956, 8.503, 7.643], [1.434, 0.245, 10.328], [1.589, 0.032, 12.017], [6.661, 2.722, 10.255], [4.578, 7.365, 8.024], [5.369, 8.294, 5.755], [9.338, 4.465, 5.276], [6.763, 8.627, 12.432], [8.583, 6.984, 5.365], [2.973, 9.179, 6.496], [0.233, 2.505, 9.934], [1.333, 9.26, 6.454], [5.412, 1.902, 7.671], [2.499, 3.566, 10.785], [9.041, 8.372, 6.021], [6.825, 9.099, 13.979], [1.845, 1.586, 6.352], [8.308, 8.595, 11.974], [5.596, 4.886, 7.396], [3.915, 3.793, 11.597], [5.633, 0.524, 8.675], [3.397, 1.702, 5.943], [0.401, 9.378, 12.216], [3.217, 5.222, 8.136], [0.969, 8.95, 8.01], [6.674, 5.241, 5.135], [6.482, 7.696, 23.438], [2.288, 7.519, 18.566], [10.438, 5.957, 23.812], [1.412, 5.586, 19.634], [7.982, 9.204, 18.591], [9.276, 2.422, 20.182], [2.38, 9.454, 23.859], [5.185, 9.445, 23.808], [2.698, 4.198, 22.035], [10.479, 4.209, 21.848], [3.975, 9.387, 20.191], [6.514, 2.491, 19.916], [2.38, 5.948, 23.853], [7.954, 0.699, 22.047], [6.48, 0.697, 23.435], [7.626, 9.45, 23.865], [0.199, 4.019, 19.787], [10.485, 0.7, 21.851], [4.097, 6.106, 16.506], [10.43, 2.461, 23.802], [2.704, 0.698, 22.044], [8.324, 4.191, 14.561], [5.235, 7.69, 21.85], [7.957, 7.703, 22.054], [2.756, 9.545, 18.34], [3.96, 4.035, 18.242], [6.51, 9.378, 20.034], [5.228, 4.195, 21.842], [2.374, 2.453, 23.854], [6.783, 3.233, 16.85], [5.597, 0.673, 19.757], [9.242, 9.747, 20.081], [2.924, 2.266, 18.656], [10.487, 7.714, 21.859], [1.405, 2.404, 20.113], [7.951, 4.204, 22.042], [3.818, 5.948, 22.325], [7.621, 2.45, 23.853], [9.069, 5.953, 22.338], [1.23, 4.202, 23.432], [6.718, 4.817, 15.739], [5.234, 0.692, 21.847], [0.39, 3.127, 15.363], [5.183, 5.941, 23.804], [5.211, 7.835, 19.7], [1.236, 9.417, 19.801], [2.527, 5.642, 17.739], [0.546, 7.495, 19.726], [5.179, 2.448, 23.801], [7.027, 7.322, 18.823], [9.532, 7.589, 18.414], [1.236, 7.703, 23.442], [1.231, 0.702, 23.436], [4.43, 5.998, 20.127], [3.82, 9.449, 22.33], [7.626, 5.946, 23.863], [9.064, 2.454, 22.328], [7.139, 4.725, 19.012], [10.436, 9.461, 23.823], [3.815, 2.449, 22.324], [4.099, 2.444, 20.272], [8.282, 5.773, 16.787], [3.314, 1.138, 15.692], [7.875, 2.595, 18.425], [1.508, 3.558, 17.839], [6.476, 4.198, 23.43], [0.17, 0.722, 19.692], [9.073, 9.454, 22.342], [2.705, 7.701, 22.047], [5.32, 4.175, 19.738], [9.704, 1.474, 17.761], [9.338, 5.79, 20.109], [7.446, 2.863, 11.713], [7.417, 4.111, 12.979], [4.684, 8.486, 17.757], [9.958, 5.61, 15.273], [5.972, 4.452, 13.887], [1.207, 5.838, 16.396], [6.304, 7.061, 15.658], [7.903, 9.186, 16.615], [1.612, 0.772, 18.196], [9.027, 7.366, 14.598], [1.187, 1.749, 12.287], [4.17, 8.784, 14.864], [7.228, 0.65, 18.43], [8.242, 5.374, 12.12], [8.3, 6.081, 18.574], [4.695, 7.703, 16.146], [1.838, 0.071, 13.845], [0.091, 2.822, 17.013], [2.134, 9.173, 16.491], [2.888, 10.014, 15.173], [2.241, 2.273, 14.251], [4.184, 0.693, 18.341], [7.684, 8.222, 15.216]]}, "structure_after_r2SCAN": {"cell_angstrom": [10.5, 10.5, 29.0], "elements": "O Si O O O O O O Si Si O O O Si O O O Si O O Si O O O Si Si O Si Si Si Si O O O O O O Si Si O Si O Si O O O O O Si Si O O O Si O O O Si O O Si O Si O O Si Si O O O O O Hf O O O Hf O O O O O O O O O Hf O Hf O O O O O O O Hf O O O O O Hf O Hf O O O Hf O Hf Hf Hf O O O Hf O Hf Hf O O O Hf Hf O Hf O Hf O O Hf O O O Hf O Hf Hf Hf O Hf O O O Ge O Y O O O O O O O O O O Ge Ge O Ge O Ge Y O Ge", "tags": "11000011000111110101000110110001100010001001010111000100100101010110100021211122221122221212212211122111121222221212111121122122212211111212211111111111111111111111111", "positions_angstrom": [[0.279, 4.169, 11.939], [0.758, 1.128, 9.193], [7.84, 9.416, 5.603], [8.157, 5.403, 7.392], [1.144, 0.239, 5.85], [3.814, 4.537, 5.59], [5.882, 9.591, 11.621], [6.646, 1.104, 9.776], [5.002, 1.686, 6.125], [2.759, 5.348, 6.553], [5.724, 2.92, 5.38], [9.561, 3.467, 17.892], [4.429, 10.347, 9.526], [4.404, 9.491, 10.917], [5.467, 5.826, 9.867], [6.192, 7.062, 12.12], [7.448, 3.324, 8.901], [9.731, 5.296, 11.3], [1.737, 1.59, 7.972], [3.268, 10.102, 11.869], [8.158, 5.497, 5.765], [0.932, 2.723, 5.652], [3.029, 6.828, 5.972], [9.375, 5.03, 9.745], [9.936, 8.295, 11.59], [9.995, 9.21, 8.655], [9.89, 8.453, 10.011], [1.157, 2.96, 11.248], [6.322, 9.556, 6.169], [4.019, 7.942, 6.587], [8.679, 4.283, 8.443], [4.085, 7.883, 10.81], [10.38, 6.722, 11.741], [1.177, 5.092, 6.452], [6.14, 9.698, 7.787], [0.122, 8.522, 5.607], [3.766, 2.993, 13.075], [4.744, 5.787, 8.449], [5.435, 4.437, 5.834], [9.903, 0.354, 8.705], [4.937, 6.563, 11.226], [5.652, 0.36, 5.509], [0.051, 3.935, 6.23], [4.098, 5.372, 11.924], [9.838, 3.474, 7.624], [5.276, 3.229, 10.742], [8.956, 8.503, 7.643], [1.459, 0.202, 10.313], [1.673, -0.022, 11.983], [6.734, 2.651, 10.238], [4.578, 7.365, 8.024], [5.369, 8.294, 5.755], [9.338, 4.465, 5.276], [6.845, 8.541, 12.398], [8.583, 6.984, 5.365], [2.973, 9.179, 6.496], [0.309, 2.481, 9.98], [1.333, 9.26, 6.454], [5.412, 1.902, 7.671], [2.625, 3.475, 10.829], [9.041, 8.372, 6.021], [6.869, 8.881, 13.977], [1.845, 1.586, 6.352], [8.403, 8.577, 11.994], [5.596, 4.886, 7.396], [4.009, 3.742, 11.687], [5.64, 0.518, 8.654], [3.397, 1.702, 5.943], [0.51, 9.315, 12.239], [3.217, 5.222, 8.136], [0.969, 8.95, 8.01], [6.674, 5.241, 5.135], [6.512, 7.098, 23.257], [2.232, 6.941, 18.317], [10.468, 5.359, 23.63], [1.456, 5.004, 19.447], [8.03, 8.625, 18.476], [9.318, 1.838, 20.017], [2.41, 8.855, 23.677], [5.215, 8.847, 23.626], [2.729, 3.6, 21.853], [10.509, 3.611, 21.667], [4.012, 8.767, 20.046], [6.542, 1.939, 19.743], [2.411, 5.349, 23.671], [7.985, 0.101, 21.866], [6.511, 0.098, 23.253], [7.657, 8.852, 23.683], [0.272, 3.428, 19.624], [10.516, 0.102, 21.67], [4.058, 5.686, 16.247], [10.461, 1.862, 23.621], [2.735, 0.1, 21.862], [8.376, 3.768, 14.461], [5.266, 7.092, 21.668], [7.987, 7.105, 21.872], [2.783, 8.921, 18.264], [4.016, 3.487, 17.975], [6.547, 8.803, 19.894], [5.258, 3.597, 21.661], [2.405, 1.854, 23.672], [6.861, 2.688, 16.658], [5.647, 0.105, 19.587], [9.3, 9.16, 19.931], [3.012, 1.633, 18.254], [10.517, 7.116, 21.677], [1.458, 1.84, 19.86], [7.981, 3.606, 21.86], [3.849, 5.349, 22.144], [7.652, 1.851, 23.672], [9.099, 5.355, 22.156], [1.261, 3.604, 23.25], [6.767, 4.353, 15.65], [5.264, 0.094, 21.666], [0.288, 2.717, 15.156], [5.214, 5.343, 23.622], [5.285, 7.235, 19.546], [1.276, 8.808, 19.711], [2.553, 5.083, 17.508], [0.566, 6.906, 19.557], [5.21, 1.85, 23.619], [7.081, 6.739, 18.677], [9.571, 7.011, 18.255], [1.267, 7.105, 23.26], [1.262, 0.104, 23.255], [4.447, 5.408, 19.945], [3.85, 8.85, 22.149], [7.657, 5.348, 23.681], [9.095, 1.855, 22.147], [7.133, 4.17, 18.812], [10.467, 8.863, 23.641], [3.845, 1.851, 22.142], [4.104, 1.847, 20.011], [8.338, 5.274, 16.604], [3.175, 0.962, 15.954], [7.906, 2.035, 18.255], [1.548, 2.985, 17.577], [6.507, 3.599, 23.249], [0.226, 0.162, 19.529], [9.103, 8.855, 22.161], [2.736, 7.103, 21.865], [5.311, 3.583, 19.536], [9.774, 0.985, 17.571], [9.363, 5.215, 19.954], [7.65, 2.706, 11.606], [7.533, 3.892, 12.886], [4.698, 7.889, 17.661], [10.003, 5.224, 14.971], [6.066, 4.23, 13.751], [1.238, 5.244, 16.16], [6.327, 6.673, 15.522], [7.989, 8.734, 16.529], [1.664, 0.129, 18.103], [9.051, 7.022, 14.483], [1.294, 1.673, 12.314], [4.286, 8.625, 14.878], [7.301, 0.088, 18.32], [8.38, 5.244, 12.19], [8.355, 5.49, 18.4], [4.703, 7.294, 15.973], [2.019, -0.028, 13.879], [0.054, 2.383, 16.805], [2.177, 8.742, 16.354], [2.94, 9.802, 15.232], [2.311, 2.14, 14.31], [4.272, 0.026, 18.156], [7.696, 7.845, 15.105]]}, "run_times": ["melt and quench of 2 cells with the learned potential PET-MAD, 64 runs (167 atoms): 2,322 to 6,673 s each on 4 vCPUs (AMD EPYC, Intel Xeon).", "r²SCAN relaxation, 127 runs (167 atoms): 107 to 737 s each on 16 vCPUs (AMD EPYC, Intel Xeon).", "HSE06 single point, 4 runs (167 atoms): 471 to 529 s each on 16 vCPUs (AMD EPYC)."]}